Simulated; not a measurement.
{"formula": "Ca2BiScO6", "space_group": "P2_1/c", "property": "Seebeck coefficient against doping and temperature", "of": {"carriers": "electrons"}, "method": {"name": "Boltzmann equation at a constant relaxation time, on r²SCAN's bands with spin–orbit coupling", "program": "The DFT code and BoltzTraP2 26.3.1", "known_error": "In our only tests with gaps over 1 eV in r²SCAN, on three oxides and TiCoSb, whose gaps reach 2.2 eV, it fell short of all 14 measured coefficients, typically by a third. Our checks add no k-points between the lines that a note describes, so a value can occasionally be off by several times what they show, above all where many bands cross near an edge, as in a supercell."}, "notes": ["Each mass is that of one parabolic band with as many electrons and the same conductivity or Seebeck coefficient.", "The values without an axis are for grains of all orientations side by side. In so low a symmetry the axes are the conductivity's principal ones, which are found anew at each doping and temperature.", "While one sign of carrier conducts, the coefficient depends on how the relaxation time changes with energy, and not on its length. The second set of values has scattering in proportion to the density of states, which in doped crystals missed measurements by more, nearly always falling short, and sometimes had the wrong sign.", "Doping only moves the Fermi level in the static crystal's bands, which is crude at 10²¹ per cm³. Phonon drag and polarons are left out, and whether the crystal can be so doped or so heated isn't calculated.", "The remaining notes are on the crystal's structure and ground state.", "The gap in r²SCAN is typically 20 to 30% too narrow, by our tests."], "structure": {"cell": {"a": 5.57, "b": 5.769, "c": 9.739, "beta": 124.76}, "sites": [["Ca", "4e", 0.2655, 0.0553, 0.7502], ["Bi", "2a", 0, 0, 0], ["Sc", "2d", 0.5, 0, 0.5], ["O", "4e", 0.1396, 0.0437, 0.2495], ["O", "4e", 0.2542, 0.7001, 0.0583], ["O", "4e", 0.3605, 0.2, 0.0573]], "relaxed_in": "r²SCAN", "starting_structure": "a calculated one from the Alexandria database"}, "values": {"net_doping_per_cm3": [1e+18, 1e+19, 1e+20, 1e+21], "seebeck_coefficient_microvolt_per_K": {"300 K": [-466, -273, -123, -53], "600 K": [-600, -404, -227, -100], "900 K": [-681, -483, -294, -135]}, "seebeck_coefficient_with_scattering_by_density_of_states_microvolt_per_K": {"300 K": [-408, -215, -51, -15], "600 K": [-500, -303, -122, -32], "900 K": [-569, -371, -183, -54]}, "seebeck_coefficient_by_axis_microvolt_per_K": {"best conducting": {"300 K": [-467, -274, -122, -54], "600 K": [-599, -403, -225, -100], "900 K": [-679, -481, -292, -132]}, "second": {"300 K": [-464, -271, -119, -50], "600 K": [-593, -397, -220, -96], "900 K": [-674, -476, -287, -132]}, "third": {"300 K": [-468, -276, -130, -56], "600 K": [-610, -414, -238, -105], "900 K": [-692, -495, -304, -142]}}, "conductivity_over_relaxation_time_1e18_per_ohm_m_s": {"300 K": [0.036, 0.36, 3.4, 28], "600 K": [0.033, 0.32, 3.1, 26], "900 K": [0.029, 0.29, 2.8, 24]}, "conductivity_over_relaxation_time_by_axis_1e18_per_ohm_m_s": {"best conducting": {"300 K": [0.041, 0.41, 3.9, 31], "600 K": [0.037, 0.37, 3.6, 29], "900 K": [0.033, 0.33, 3.2, 27]}, "second": {"300 K": [0.04, 0.4, 3.7, 27], "600 K": [0.035, 0.34, 3.3, 25], "900 K": [0.029, 0.29, 2.8, 23]}, "third": {"300 K": [0.027, 0.27, 2.6, 24], "600 K": [0.026, 0.26, 2.5, 23], "900 K": [0.024, 0.24, 2.3, 21]}}, "fermi_level_above_the_conduction_band_bottom_eV": {"300 K": [-0.07, -0.01, 0.09, 0.27], "600 K": [-0.21, -0.09, 0.05, 0.25], "900 K": [-0.39, -0.21, -0.02, 0.22]}, "conductivity_mass_in_electron_masses": {"300 K": [0.78, 0.79, 0.83, 1.0], "600 K": [0.86, 0.87, 0.9, 1.1], "900 K": [0.98, 0.99, 1.0, 1.2]}, "seebeck_mass_in_electron_masses": {"300 K": [0.81, 0.82, 1.0, 1.8], "600 K": [1.1, 1.2, 1.3, 1.8], "900 K": [1.4, 1.4, 1.5, 1.8]}, "highest_power_factor_over_relaxation_time_1e10_W_per_m_K2_s": {"300 K": 8.5, "600 K": 26, "900 K": 43}, "doping_at_that_power_factor_per_cm3": {"300 K": 5e+20, "600 K": 8e+20, "900 K": 9e+20}, "seebeck_coefficient_at_that_power_factor_microvolt_per_K": {"300 K": -74, "600 K": -113, "900 K": -142}, "with_a_coefficient_of_at_least_100_microvolt_per_K": {"highest_power_factor_over_relaxation_time_1e10_W_per_m_K2_s": {"300 K": 7.0}, "doping_at_that_power_factor_per_cm3": {"300 K": 2e+20}, "seebeck_coefficient_at_that_power_factor_microvolt_per_K": {"300 K": -100}}, "gap_of_these_bands_eV": 2.72}, "ground_state": {"method": "r²SCAN", "program": "dft", "energy_above_hull_meV_per_atom": 0, "magnetic_order": "none"}, "notes_on_the_results": {"notes": ["The bands have a gap of 2.72 eV, against a gap of 2.69 eV without spin–orbit coupling.", "Within 0.3 eV of their bottom, the conduction bands have minima at Γ (one valley) and at the zone-boundary point k = (0.5, 0.5, −0.5) (one valley, shared by 2 bands, 0.13 eV higher). Here k is in the reciprocal axes of the conventional cell. Valleys with a barrier of under 15 meV between them count as one. Where two bands cross, the interpolation can make the crossing look like a valley.", "The sums count the calculated bands' states within 1.2 eV of the band edges, with BoltzTraP2's limit on the Fermi function's argument (fd._FD_XMAX) set to 60. For the second set, our script finds the mean squared velocity at each energy in bins of 0.005 meV, on up to eight randomly shifted k-meshes.", "BoltzTraP2 interpolated the bands from 727 k-points that symmetry leaves distinct, and misses further points near the edges by about 1 meV. The crystal's lattice planes lie up to 8.0 Å apart, so each k-point near a band edge was put on a line of 12 across the zone, at right angles to those planes. As a check, the sums were repeated with lines of half as many, and with a Fourier series that is smoother from one line to the next, each time with other random shifts. That changes the given tables of Seebeck coefficients and conductivities by 3% or less, with a coefficient's size taken as at least 86 μV/K and at most 500.", "The highest power factor is sought among the dopings of 10¹⁷ to 10²¹ per cm³ that give the coefficient the carriers' own sign, and leave the Fermi level within 0.5 eV of the gap. At 300 K its coefficient is under 100 μV/K in size, so the carriers' own conduction of heat would leave a poor thermoelectric."]}, "run_times": {"this_property": ["r²SCAN+SOC single point with band energies, 3 runs (20 atoms, 36 k-points): from 34 s (bands at 48 k-points) to 2.3 min (bands at 208 k-points) on 16 vCPUs (Intel Xeon), summing to 3.5 min.", "r²SCAN+SOC single point with band energies, 3 runs (20 atoms, 36 k-points, bands at 168 k-points): 1.8 to 2.4 min each on 16 vCPUs (Intel Xeon), summing to 6.5 min.", "BoltzTraP2, band interpolation and Boltzmann transport, 3 runs (20 atoms, 20 bands): from 24 s (397 irreducible k-points) to 31 s (727 irreducible k-points) on 4 vCPUs (AMD EPYC), summing to 84 s.", "BoltzTraP2, band interpolation and search for valleys (20 atoms, 20 bands, 229 irreducible k-points): 2 s on 4 vCPUs (AMD EPYC).", "Together these used 2.8 vCPU-hours."]}}